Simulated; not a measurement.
{"formula": "RbCuCdSe2", "space_group": "Cmme", "property": "a calculation that gave no result", "of": {"calculation": "band gap's change with temperature"}, "method": {"name": "the non-adiabatic theory of Allen, Heine and Cardona, with r²SCAN's electrons and harmonic phonons from displaced atoms in a supercell", "program": "VASP 6.6.1, and our DFT code for the ground state and the response to a field"}, "notes": ["The remaining notes are on the crystal's structure and ground state.", "r²SCAN+rVV10 puts Cu's and Ag's filled d levels too high, so such a compound's gap is typically 0.6 to 1.1 eV too narrow, and can close."], "structure": {"cell": {"a": 6.465, "b": 14.333, "c": 5.856}, "sites": [["Rb", "4g", 0, 0.25, 0.2426], ["Cu", "4c", 0, 0, 0], ["Cd", "4b", 0.25, 0, 0.5], ["Se", "8m", 0, 0.1153, 0.7377]], "relaxed_in": "r²SCAN+rVV10", "starting_structure": "a calculated one from the Alexandria database"}, "ground_state": {"method": "r²SCAN+rVV10", "program": "our DFT code", "energy_above_hull_meV_per_atom": 41, "magnetic_order": "none"}, "notes_on_the_results": {"notes": ["In r²SCAN it has an imaginary phonon, of 5i meV, away from Γ, so there are no harmonic vibrations to average over. So soft a mode depends on the functional and the meshes, and needn't mean that the crystal distorts. That phonon's wave vector is (0, 0, 0.5), in the reciprocal axes of the cell that is given.", "The vibrations are calculated without rVV10, in the cell that was relaxed with it, so this may come from the calculation and not from the crystal.", "The remaining notes are on the crystal's structure and ground state.", "The crystal's relaxation began in space group P2/c with 10 atoms in the primitive cell, and ended within 0.03 Å of the higher symmetry of space group Cmme."]}, "run_times": {"this_calculation": ["Our DFT code, r²SCAN single point (10 atoms, 60 k-points): 24 s on 4 vCPUs (Intel Xeon).", "Our DFT code, r²SCAN DFPT permittivity and Born charges with their ground state (10 atoms, 60 k-points, further k-points of its own for the field's response): 67 s on 16 vCPUs (Intel Xeon).", "The learned potential PET-OMAD, relaxation, and quasi-harmonic phonons in supercells (10-atom unit cell): 55 s on 4 vCPUs (AMD EPYC).", "The learned potential PET-MAD, relaxation, and quasi-harmonic phonons in supercells (10-atom unit cell): 99 s on 4 vCPUs (AMD EPYC)."]}}